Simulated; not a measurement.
{"formula": "MnFeP2", "space_group": "Pmc2_1", "property": "magnetic ground state among collinear orders", "method": {"name": "r²SCAN", "program": "dft", "known_error": "On metals of V to Ni other than oxides and halides in our tests, it told rightly whether a magnet has a net moment or is an antiferromagnet in 82 of 96, made strong magnets' net moments 14% too large on average, and gave moments to 13 of 22 that have no magnetic order. Its competing phases and elements may have used any of our builds. Put on one zero, their energies agreed within 0.13 meV per atom in nine of ten, but about one magnetic run in fifty ended in another state."}, "notes": ["The moments are spins alone, and a site's is that within a sphere whose radius is about 0.4 of its atom's shortest bond.", "A label such as P1 counts that element's sites, in the structure's order.", "r²SCAN puts the magnetic metals Cr, Fe and Co too low in energy beside many of their compounds, so one that has been made can seem unstable, most of all where that element is among its competing phases.", "Plain r²SCAN's moments in the antiferromagnetic metals that we tested were about right where the measured ones are large, but 1 to 2 μB too high where those are about 2 μB or less. Plain r²SCAN also gives moments, small or large, to many metals that have no magnetic order."], "caution": "Some of these results are doubtful; see the notes after them.", "structure": {"cell": {"a": 3.168, "b": 5.792, "c": 5.163}, "sites": [["Mn", "2a", 0, 0.0458, 0], ["Fe", "2b", 0.5, 0.4452, -0.0047], ["P", "2a", 0, 0.3271, 0.6898], ["P", "2b", 0.5, 0.1858, 0.3104]], "relaxed_in": "r²SCAN", "starting_structure": "a calculated one from the Materials Project"}, "values": {"magnetic_order": "antiferromagnetic", "kind_of_order_is_decided_in_this_method": true, "net_moment_μB_per_formula_unit": 0.0, "site_moments_μB": {"Mn": [2.03, -2.03], "Fe": [1.34, -1.34], "P1": [0.05, -0.05], "P2": [0.07, -0.07]}, "list_of_orders": [{"order": "the ground state's order (spins opposed in none of the Mn–Mn pairs at 2.61 Å, all of the Fe–Fe pairs at 2.64 Å and none of the Fe–Mn pairs at 2.79 Å)", "energy_meV_per_magnetic_atom": -58}, {"order": "Fe opposed to Mn (spins opposed in none of the Mn–Mn pairs at 2.61 Å, none of the Fe–Fe pairs at 2.64 Å and all of the Fe–Mn pairs at 2.79 Å) (0.9 μB on Fe)", "energy_meV_per_magnetic_atom": -41}, {"order": "spins opposed in none of the Mn–Mn pairs at 2.61 Å, all of the Fe–Fe pairs at 2.64 Å and half of the Fe–Mn pairs at 2.79 Å (1.0 μB on Fe)", "energy_meV_per_magnetic_atom": -35}, {"order": "parallel spins (0.6 μB on Fe)", "energy_meV_per_magnetic_atom": 0}, {"order": "spins opposed in all of the Mn–Mn pairs at 2.61 Å, none of the Fe–Fe pairs at 2.64 Å and none of the Fe–Mn pairs at 2.79 Å", "energy_meV_per_magnetic_atom": 8.4}]}, "ground_state": {"method": "r²SCAN", "program": "dft", "energy_above_hull_meV_per_atom": 4}, "notes_on_the_results": {"notes": ["By their coarse meshes of k-points, the list's energies can be several meV off.", "Spins are parallel out to 2.64 Å, and opposed in all of the Fe–Fe pairs at 2.66 Å and in none of the Fe–Mn pairs at 2.80 Å.", "This is the lowest state found from 27 collinear starts. The list's distances and energies, per Mn or Fe atom, are from rougher runs with fewer k-points, on the structure relaxed from parallel spins. With the two compared states relaxed and with the full k-points, this state lies 63 meV per Mn or Fe atom below parallel spins. The list leaves out further states, from −15.4 up."]}}